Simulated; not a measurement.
{"formula": "C9H13NO6", "space_group": "P2_1", "property": "relaxed structure and formation energy", "method": {"name": "r²SCAN+rVV10", "program": "dft", "known_error": "On molecular and organic crystals with hydrogen in our tests, none with a Hubbard U, it put 14 formation energies 0.1 eV per atom below their measured enthalpies, and made volumes 5% too small, on average. Its competing phases and elements may have used any of our builds. Put on one zero, their energies agreed within 0.13 meV per atom in nine of ten, but about one magnetic run in fifty ended in another state."}, "notes": ["The hull is built from a list of measured and predicted phases of these elements, in the same method. Most of those were relaxed by a learned potential and then loosely by DFT, which in a few left the potential's cell as it was.", "The formation energy leaves out zero-point energy, which matters with so much hydrogen.", "The cohesive energy is relative to free atoms, and not to free molecules.", "An organic compound can lie far above the hull and still keep, since its bonds change only over high barriers.", "The groups are judged by their atoms' distances, and leave out bonds to metals.", "A label such as C1 counts that element's sites, in the structure's order.", "The formation energy is relative to graphite, H₂ molecules, O₂ molecules and N₂ molecules.", "Our list of phases has no other structure of this formula, so none was compared.", "In a crystal of molecules, the gap in r²SCAN+rVV10 was typically 35 to 45% narrower than by G₀W₀ in our tests."], "structure": {"cell": {"a": 6.656, "b": 11.139, "c": 6.777, "beta": 95.75}, "sites": [["C", "2a", 0.0127, 0, 0.1349], ["C", "2a", 0.0182, 0.6147, 0.741], ["C", "2a", 0.0281, 0.7229, 0.8759], ["C", "2a", 0.1741, 0.5639, 0.4469], ["C", "2a", 0.3014, 0.4863, 0.7498], ["C", "2a", 0.2954, 0.9134, 0.5695], ["C", "2a", 0.3893, 0.2858, 0.5902], ["C", "2a", 0.3976, 0.421, 0.5811], ["C", "2a", 0.444, 0.5174, 0.9296], ["H", "2a", 0.0157, 0.5179, 0.0239], ["H", "2a", 0.1068, 0.127, 0.374], ["H", "2a", 0.1495, 0.307, 0.9674], ["H", "2a", 0.1609, 0.9606, 0.1686], ["H", "2a", 0.1955, 0.9823, 0.6181], ["H", "2a", 0.237, 0.2559, 0.6101], ["H", "2a", 0.2077, 0.838, 0.5029], ["H", "2a", 0.3922, 0.8822, 0.6981], ["H", "2a", 0.3598, 0.5544, 0.0456], ["H", "2a", 0.4362, 0.2465, 0.4548], ["H", "2a", 0.4923, 0.2551, 0.716], ["H", "2a", 0.4461, 0.0838, 0.1079], ["H", "2a", 0.5231, 0.4366, 0.9854], ["O", "2a", 0.0728, 0.6219, 0.3234], ["O", "2a", 0.133, 0.4162, 0.8032], ["O", "2a", 0.1554, 0.2425, 0.0696], ["O", "2a", 0.1785, 0.7794, 0.931], ["O", "2a", 0.2734, 0.4632, 0.4037], ["O", "2a", 0.4108, 0.9684, 0.4255], ["N", "2a", 0.2024, 0.5887, 0.6488]], "relaxed_in": "r²SCAN+rVV10", "before_relaxation": {"source": "a measured one from the Crystallography Open Database", "space_group": "P2_1", "cell": {"a": 6.801, "b": 11.467, "c": 6.882, "beta": 94.28}, "sites": [["C", "2a", 0.0102, 0, 0.1274], ["C", "2a", 0.0232, 0.6109, 0.7486], ["C", "2a", 0.0331, 0.7184, 0.8775], ["C", "2a", 0.1814, 0.5599, 0.4581], ["C", "2a", 0.2997, 0.485, 0.7561], ["C", "2a", 0.2997, 0.9133, 0.5615], ["C", "2a", 0.3782, 0.2887, 0.5941], ["C", "2a", 0.3952, 0.4205, 0.5897], ["C", "2a", 0.4382, 0.5167, 0.9309], ["H", "2a", 0.0103, 0.5169, 0.0107], ["H", "2a", 0.0857, 0.1191, 0.3521], ["H", "2a", 0.1435, 0.2936, 0.9898], ["H", "2a", 0.1426, 0.9698, 0.1547], ["H", "2a", 0.1703, 0.9473, 0.5522], ["H", "2a", 0.242, 0.267, 0.5958], ["H", "2a", 0.2892, 0.8304, 0.5439], ["H", "2a", 0.3639, 0.9298, 0.6875], ["H", "2a", 0.3685, 0.5623, 0.0204], ["H", "2a", 0.4314, 0.2565, 0.4804], ["H", "2a", 0.4504, 0.2591, 0.7088], ["H", "2a", 0.4532, 0.0611, 0.1114], ["H", "2a", 0.487, 0.4468, 0.9943], ["O", "2a", 0.0832, 0.6149, 0.3372], ["O", "2a", 0.1346, 0.4181, 0.8132], ["O", "2a", 0.1464, 0.2368, 0.0622], ["O", "2a", 0.1766, 0.7758, 0.9204], ["O", "2a", 0.2832, 0.4641, 0.4154], ["O", "2a", 0.4135, 0.9621, 0.4127], ["N", "2a", 0.205, 0.5851, 0.6567]]}}, "values": {"formation_energy_eV_per_atom": -0.478, "energy_above_hull_meV_per_atom": 215, "cohesive_energy_eV_per_atom": 4.67, "band_gap_eV": 5.69, "gap_is_direct": false, "least_direct_gap_eV": 5.7, "density_g_per_cm3": 1.54, "volume_Å3_per_atom": 8.62, "magnetic_order": "none", "covalent_groups_of_non_metals_per_formula_unit": {"C9H13NO6": 1}, "dimensions_of_bonding": 0, "is_polar": true, "nearest_neighbours_Å": {"H–O": 1.0, "C–H": 1.08, "C–O": 1.21, "C–N": 1.39}, "neighbours": {"C1": "2 H at 1.08 and 1.09 Å (110° apart), 1 O at 1.44 Å and 1 C at 1.55 Å (O–C–C 104°)", "C2": "1 H at 1.09 Å, 1 N at 1.46 Å and 2 C at 1.51 and 1.55 Å", "C3": "2 O at 1.21 and 1.33 Å (126° apart) and 1 C at 1.51 Å", "C4": "2 O at 1.21 and 1.35 Å and 1 N at 1.39 Å", "C5": "1 O at 1.44 Å, 1 N at 1.45 Å and 2 C at 1.51 and 1.55 Å", "C6": "3 H at 1.09 Å and 1 O at 1.44 Å", "C7 and C9": "3 H at 1.09 Å and 1 C at 1.51 Å", "C8": "2 O at 1.39 and 1.47 Å and 2 C at 1.51 and 1.55 Å", "H1, H2, H4, H5, H6, H7, H8, H9, H10, H11, H12 and H13": "1 C at 1.08 to 1.09 Å", "H3": "1 O at 1.00 Å, facing 1 O at 1.65 Å (O–H···O 178°)", "O1 and O4": "1 C at 1.21 Å", "O2, O5 and O6": "2 C at 1.35 to 1.47 Å (107 to 115° apart)", "O3": "1 H at 1.00 Å and 1 C at 1.33 Å", "N": "3 C (1 at 1.39, 1 at 1.45 and 1 at 1.46 Å)"}, "lowest_mixture_of_other_formulas": [{"formula": "H2O", "space_group": "R-3", "share_of_atoms": 0.414, "formation_energy_eV_per_atom": -1.067, "structure_is_from": "the Materials Project"}, {"formula": "(NH4)2CO3·H2O", "space_group": "Pnma", "share_of_atoms": 0.293, "formation_energy_eV_per_atom": -0.855, "structure_is_from": "OQMD"}, {"formula": "C", "share_of_atoms": 0.293}], "energy_above_that_mixture_meV_per_atom": 215}, "measured": ["Measured at 193 K: a = 6.801 Å, b = 11.467 Å, c = 6.882 Å and β = 94.28° (Aydillo et al., Journal of the American Chemical Society, 2014; COD 4120463). The relaxed volume is 6.6% smaller. In the measured cell, the relaxed fractional coordinates put every atom but H within 0.13 Å of its measured place, and every H within 0.61 Å. A measured place of H is often rough, above all where it was found with X-rays, which hardly see H and put it too near the atom that it is bonded to."], "notes_on_the_results": {"notes": ["DFT reaches this structure both by itself and after a learned potential has taken the relaxation's first steps. No distortion of lower symmetry was looked for, except any that an order of spins or orbitals brings, so the crystal may be unstable against one.", "Its volume ends 7% smaller than in the measured structure from which it began. The calculation leaves out thermal and zero-point expansion.", "The strongest bonds, judged by their lengths, form separate C₉H₁₃O₆N groups, and the shortest contact between those is H–O at 1.65 Å. Between atoms other than H it is O–O at 2.64 Å.", "No moments survive from a start with parallel spins.", "The band gap is indirect, from the zone-boundary point k = (0, 0, 0.5) to Γ. The least direct gap lies at a point near k = (0.13, 0, 0.47). Here k is in the reciprocal axes of the conventional cell."]}, "run_times": {"relaxation_and_ground_state": ["The learned potential PET-MAD, first guess at the structure, which DFT may not use (58 atoms): 29 s on 4 vCPUs (Intel Xeon).", "r²SCAN+rVV10 single point, 2 runs (58 atoms, spin-polarised): 17 s (16 k-points) and 18 s (18 k-points) on 16 vCPUs (AMD EPYC).", "r²SCAN+rVV10 relaxation, 4 runs (58 atoms): from 15 s (12 k-points, 5 steps) to 45 s (16 k-points, 16 steps) on 16 vCPUs (AMD EPYC), summing to 1.9 min.", "r²SCAN+rVV10 single point with band energies, 2 runs (58 atoms, 18 k-points): 25 s (bands at 43 k-points) and 33 s (bands at 69 k-points) on 16 vCPUs (AMD EPYC).", "Together these used 57 vCPU-minutes."]}}